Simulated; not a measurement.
{"formula": "GeSe", "space_group": "Pnma", "property": "the band gap as a Kohn–Sham gap plus an explicit derivative discontinuity", "method": {"name": "the GLLB-SC potential, starting from the crystal as relaxed in r²SCAN+rVV10", "program": "GPAW 26.7.0", "run_in": "GLLB-SC", "in_general": "Kuisma and colleagues' potential (2010) models exact exchange, and jumps when an electron is added. It runs self-consistently on the ground state's structure, in any antiferromagnetic order, without spin–orbit coupling. Against measured gaps (Tran and Blaha's list, 2017), at measured cells, ours err by 0.35 eV without bias for 29 common s–p semiconductors. They average 0.8 eV too high for 19 wide-gap insulators, and 0.9 too low for four copper(I) compounds. GPAW gives the levels and the discontinuity, and our own scripts find the band edges. Any check in JDFTx uses pseudopotentials from an atomic solver of our own, since it can't read GPAW's files."}, "values": {"band_gap_in_GLLB-SC_in_eV": 1.49, "excess_of_the_least_direct_gap_over_the_band_gap_in_GLLB-SC_in_eV": 0}, "structure": {"cell": {"a": 10.957, "b": 3.798, "c": 4.547}, "sites": [["Ge", "4c", 0.1242, 0.25, 0.1164], ["Se", "4c", 0.3518, 0.25, 0.9896]], "relaxed_in": "r²SCAN+rVV10", "starting_structure": "a measured one from the Crystallography Open Database"}, "notes_on_the_results": {"notes": ["Band gap in GLLB-SC, by GPAW, on the structure that r²SCAN+rVV10 gave: 1.49 eV, direct, at Γ.", "The Kohn–Sham levels lie 1.05 eV apart, and the derivative discontinuity raises the empty ones by 0.45 eV.", "Band gap in r²SCAN+rVV10 itself, by our DFT code in the ground state: 1.03 eV, direct, at Γ."]}, "run_times": {"this_calculation": ["GPAW, GLLB-SC ground state and band-edge search (8 atoms, 60 k-points): 53 s on 16 vCPUs (AMD EPYC)."]}}